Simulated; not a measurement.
{"formula": "Sc2MgAu4Zn", "space_group": "R-3m", "property": "optical response and colour of a metal", "method": {"name": "r²SCAN", "program": "dft", "known_error": "In our tests on 21 metals, its reflectance near 633 nm missed the measured one by 4 percentage points in the median, but by 19 to 28 in copper, TiN and AuAl₂, and in an earlier test by 38 in VN."}, "notes": ["The spectrum is that of independent particles, without local fields or spin–orbit coupling. The free electrons' damping isn't calculated, but taken as 0.1 eV. The transitions between bands are smeared by 0.1 eV, and their lifetimes, which would smooth peaks and dips, are left out.", "A reflectance is a flat surface's at normal incidence, and the colour is that of its mirror reflection in daylight. They and ε are means over polarisations. The film is free-standing and has that mean ε, and the sunlight is AM1.5G. The sphere is far smaller than the wavelength, and a value for a range is a mean over photon energy. The dip is the lowest clear local minimum from 390 to 750 nm, and its place is only rough.", "r²SCAN puts the filled d bands of Au too high, so any transitions from them begin too low, in a true metal by some tenths of an eV.", "The lowest plasmon is taken as the first energy at which ε₁ rises through zero with an ε₂ under 2, or under 5 if that zero is sharp. The strongest peak of energy loss can lie far higher. Over 8 eV ε₁ often grazes zero, so the plasmon can be many eV wide, and another zero could have counted. Its energy hasn't been tested against measurement."], "structure": {"cell": {"a": 4.655, "c": 22.823}, "sites": [["Sc", "6c", 0, 0, 0.2478], ["Mg", "3a", 0, 0, 0], ["Au", "6c", 0, 0, 0.1242], ["Au", "6c", 0, 0, 0.3745], ["Zn", "3b", 0, 0, 0.5]], "relaxed_in": "r²SCAN", "starting_structure": "a calculated one from the Alexandria database"}, "values": {"unscreened_plasma_energy_of_free_electrons_eV": 6.02, "polarisation_of_plasmon_and_onset": "none, as they are those of the mean ε", "lowest_plasmon_eV": 11.73, "interband_onset_eV": null, "reflectance_percent": {"450 nm": 39, "550 nm": 51, "633 nm": 70, "650 nm": 74}, "permittivity_at_633_nm": {"ε1": -8.2, "ε2": 5.8}, "dip_in_reflectance": {"wavelength_nm": 440, "reflectance_percent": 38}, "interband_ε2": {"0.5 eV": 118, "0.75 eV": 55, "1 eV": 24, "1.25 eV": 12, "1.5 eV": 7.7, "2 eV": 5.5, "3 eV": 8.9, "5 eV": 8.2}, "plasmonic_quality_−ε1/ε2_at_633_nm": 1.4, "colour_CIELAB": {"L*": 78, "a*": 8, "b*": 15, "C*": 17}, "sunlight_absorbed_by_an_opaque_piece_percent": 28, "daylight_through_a_10_nm_film_percent": 49, "width_of_hyperbolic_range_eV": 0.0, "absorption_of_a_small_sphere_in_water_um2_per_um3": {"400 to 700 nm": 30, "700 to 1350 nm": 2.6}, "mean_interband_ε2_from_800_to_2500_nm": 36}, "ground_state": {"method": "r²SCAN", "program": "dft", "energy_above_hull_meV_per_atom": 24, "magnetic_order": "none"}, "notes_on_the_results": {"notes": ["The mean ε₁ first rises through zero at 2.81 eV, but with an ε₂ of 7.9 that is too damped to count as a plasmon. The lowest zero that is sharp, or has little loss, is the plasmon at 11.73 eV.", "Up to 8 eV, the mean ε₂ of the transitions between bands has local peaks of 9.0 at 3.1 eV and 8.3 at 5.2 eV. It is already over 1 at 0.3 eV, the lowest energy that is looked at, so no onset is given. A clear window, in which it stays under 1 just above the plasmon, is looked for only where the plasmon lies under 5 eV.", "The absorption of a small sphere of it in water has no strong, clear peak between 0.5 and 5 eV. The sphere's plasmon needs ε₁ near −3.5 and a small ε₂.", "From 3.50 eV to 3.57 eV, ε₁ is negative for one polarisation and positive for another. But to count as hyperbolic it has to be larger in size than ε₂ in both, and no such range is 0.05 eV wide. Within that stretch it comes nearest at 3.53 eV, where ε is −0.20 + 7.4i across c and 0.23 + 7.5i along c."]}, "run_times": {"this_property": ["r²SCAN single point with independent-particle optics (8 atoms, 500 k-points, 114 bands, k·p interpolation between the k-points): 79 s on 4 vCPUs (AMD EPYC)."]}}